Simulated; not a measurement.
{"formula": "Ba2In5Sn3", "space_group": "Ibam", "property": "relaxed structure and formation energy", "method": {"name": "r²SCAN", "program": "dft", "known_error": "On alloys and other crystals with few anions or none in our tests, it missed measured formation enthalpies by 0.05 eV per atom and volumes by 1.5% on average. Its competing phases and elements may have used any of our builds. Put on one zero, their energies agreed within 0.13 meV per atom in nine of ten, but about one magnetic run in fifty ended in another state."}, "notes": ["A learned potential took the relaxation's first steps, and DFT finished it. No distortion of lower symmetry was looked for, except any that an order of spins or orbitals brings, so the crystal may be unstable against one.", "The values with spin–orbit coupling rest on a further run, with no atom moved. All the others leave it out.", "The hull is built from a list of measured and predicted phases of these elements, in the same method. Most of those were relaxed by a learned potential and then loosely by DFT, which in a few left the potential's cell as it was.", "The states at the Fermi level are averaged over about 0.1 eV.", "A label such as In1 counts that element's sites, in the structure's order.", "The formation energy is relative to bcc Ba, tetragonal In and grey Sn.", "Our list of phases has no other structure of this formula, so none was compared.", "r²SCAN puts grey tin, the reference for Sn, about 0.1 eV per atom too far below white tin, the metal (against the real difference in Mehl et al., arXiv:2010.07168). So a metal's formation energy can be about 0.1 eV too high for each Sn atom, as our fit to measured intermetallics also finds, with a wide scatter. That changes its energy above the hull only where elemental Sn is a competing phase."], "structure": {"cell": {"a": 11.209, "b": 15.02, "c": 7.473}, "sites": [["Ba", "8j", 0.2495, 0.3749, 0], ["In", "4a", 0, 0, 0.25], ["In", "8g", 0, 0.2487, 0.25], ["In", "8j", 0.1204, 0.6281, 0], ["Sn", "4b", 0.5, 0, 0.25], ["Sn", "8j", 0.1251, 0.1236, 0]], "relaxed_in": "r²SCAN", "before_relaxation": {"source": "a calculated one from the Alexandria database", "space_group": "Ibam", "cell": {"a": 11.309, "b": 15.023, "c": 7.605}, "sites": [["Ba", "8j", 0.2487, 0.3747, 0], ["In", "4a", 0, 0, 0.25], ["In", "8g", 0, 0.2483, 0.25], ["In", "8j", 0.1198, 0.6282, 0], ["Sn", "4b", 0.5, 0, 0.25], ["Sn", "8j", 0.1254, 0.1238, 0]]}}, "values": {"formation_energy_eV_per_atom": -0.451, "energy_above_hull_meV_per_atom": 26, "cohesive_energy_eV_per_atom": 3.04, "band_gap_eV": 0.0, "states_at_fermi_level_per_eV_per_atom": 0.35, "unenhanced_sommerfeld_coefficient_mJ_per_K2_per_mol_of_atoms": 0.82, "density_g_per_cm3": 6.36, "volume_Å3_per_atom": 31.45, "magnetic_order": "none", "formation_energy_with_spin_orbit_eV_per_atom": -0.454, "band_gap_with_spin_orbit_eV": 0.0, "states_at_fermi_level_with_spin_orbit_per_eV_per_atom": 0.35, "dimensions_of_bonding": 3, "is_polar": false, "nearest_neighbours_Å": {"In–Sn": 2.85, "In–In": 2.96, "Ba–In": 3.85}, "neighbours": {"Ba": "11 In at 3.85 to 4.15 Å and 7 Sn at 3.85 to 4.21 Å", "In1": "4 Sn at 2.98 Å, 4 In at 3.74 Å and 4 Ba at 3.86 Å", "In2": "2 In at 2.96 Å, 2 Sn at 3.00 Å and 4 Ba (2 at 3.85 and 2 at 3.86 Å) [3 more In at 3.74 Å]", "In3": "3 Sn (1 at 2.85 and 2 at 3.00 Å), 2 In at 2.96 Å and 5 Ba at 3.98 to 4.15 Å", "Sn1": "4 In at 3.00 Å, 2 Sn at 3.74 Å and 4 Ba at 3.85 Å [2 more In at 3.77 Å]", "Sn2": "5 In (1 at 2.85, 2 at 2.98 and 2 at 3.00 Å) and 5 Ba (3 at 3.99, 1 at 4.02 and 1 at 4.21 Å)"}, "lowest_mixture_of_other_formulas": [{"formula": "BaIn4", "space_group": "I4/mmm", "share_of_atoms": 0.625, "formation_energy_eV_per_atom": -0.513, "structure_is_from": "the Materials Project"}, {"formula": "BaSn2", "space_group": "P-3m1", "share_of_atoms": 0.225, "formation_energy_eV_per_atom": -0.696, "structure_is_from": "the Materials Project"}, {"formula": "Sn", "share_of_atoms": 0.15}], "energy_above_that_mixture_meV_per_atom": 26}, "notes_on_the_results": {"notes": ["The relaxed crystal is itself among the listed phases, one from Alexandria.", "No moments survive from a start with parallel spins."]}, "run_times": {"relaxation_and_ground_state": ["The learned potential PET-MAD, first guess at the structure, which DFT may not use (20 atoms): 12 s on 4 vCPUs (AMD EPYC).", "r²SCAN single point (20 atoms, 3×3×3 k-mesh, spin-polarised): 70 s on 4 vCPUs (Intel Xeon).", "r²SCAN single point, 3 runs (20 atoms): from 12 s (72 k-points, light settings) to 16 s (72 k-points, spin-polarised, light settings) on 16 vCPUs, summing to 44 s.", "r²SCAN relaxation, 2 runs (20 atoms): 29 s (72 k-points, 5 steps) and 41 s (160 k-points, 4 steps) on 16 vCPUs (Intel Xeon).", "r²SCAN single point with band energies (20 atoms, 96 k-points, bands at 76 k-points): 57 s on 16 vCPUs (Intel Xeon).", "r²SCAN single point with density of states (20 atoms, 45 k-points, 360-point k-mesh for the density of states): 42 s on 16 vCPUs (Intel Xeon).", "r²SCAN+SOC single point with density of states (20 atoms, 45 k-points, 360-point k-mesh for the density of states): 72 s on 16 vCPUs (AMD EPYC).", "Together these used 81 vCPU-minutes."]}}